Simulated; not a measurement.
{"formula": "NiPd2Sn4", "space_group": "C2/m", "property": "Mössbauer parameters", "of": {"nucleus": "119Sn"}, "method": {"name": "r²SCAN", "program": "dft", "known_error": "In our tests its isomer shifts missed 27 measured ones by 0.12 mm/s on average, and its splittings were typically a quarter off, and too large for tin(II)."}, "notes": ["The parameters are for atoms at rest. Velocities are for the γ ray of 23.87 keV. The splitting has the sign of eQVzz, for the excited level's tabulated quadrupole moment Q of −132 mb (Stone, IAEA, INDC(NDS)-0833, 2021). A site's number counts its element's sites in the structure's order.", "The isomer shift is against CaSnO₃ or SnO₂, from the density at the nucleus by a straight line that is fitted to the measured shifts of 27 sites. How well it ranks similar crystals hasn't been tested.", "Spin–orbit coupling is left out, which can move the gradients at and beside Sn. In our tests it moved some heavy elements' by next to nothing, and Bi's in Bi₂Se₃ by over half."], "caution": "The crystal's structure or ground state is in some doubt; see the notes after the results.", "values": {"sites": {"Sn1": {"isomer_shift_mm_per_s": 2.08, "quadrupole_splitting_mm_per_s": -1.26, "Vzz_1e21_V_per_m2": 15.1, "asymmetry": 0.11, "Vzz_axis": "along b"}, "Sn2": {"isomer_shift_mm_per_s": 2.13, "quadrupole_splitting_mm_per_s": -0.93, "Vzz_1e21_V_per_m2": 11.1, "asymmetry": 0.28, "Vzz_axis": "at 85° to its shortest bond (to Ni)"}}, "mean_isomer_shift_mm_per_s": 2.11}, "structure": {"cell": {"a": 13.024, "b": 3.754, "c": 6.587, "beta": 118.55}, "sites": [["Ni", "2a", 0, 0, 0], ["Pd", "4i", 0.2503, 0, 0.2834], ["Sn", "4i", 0.0963, 0, 0.4458], ["Sn", "4i", 0.3741, 0, 0.0472]], "relaxed_in": "r²SCAN", "starting_structure": "a calculated one from the Alexandria database"}, "ground_state": {"method": "r²SCAN", "program": "dft", "energy_above_hull_meV_per_atom": 55, "magnetic_order": "none"}, "notes_on_the_results": {"notes": ["By Löwdin's projections, Sn1's valence shell holds 1.50 s and 2.60 p electrons, of which the p orbital along the axis of Vzz holds 0.76 electrons, and the two across it 0.92 each on average; Sn2's valence shell holds 1.55 s and 2.52 p electrons, of which the p orbital along the axis of Vzz holds 0.76 electrons, and the two across it 0.88 each on average. These counts move charge from anions to cations, so they compare only between sites with like neighbours, and to about 0.03 electron. In our tests an imbalance of under 0.2 electron followed the gradient poorly. In a few test crystals an s electron was worth about +3.6 mm/s of shift, and a p electron −0.4.", "The remaining notes are on the crystal's structure and ground state.", "The crystal's relaxation began in space group P-1 with 7 atoms in the primitive cell, and ended within 0.03 Å of the higher symmetry of space group C2/m.", "Another structure of this formula, one from Alexandria in space group R-3m, lies 21 meV per atom below the crystal."]}, "run_times": {"this_property": ["r²SCAN single point with electric field gradients, 2 runs (7 atoms): 18 s (1,260 k-points) and 96 s (3,024 k-points) on 16 vCPUs.", "r²SCAN single point (7 atoms, 616 k-points): 15 s on 16 vCPUs (AMD EPYC).", "Together these used 34 vCPU-minutes."]}}